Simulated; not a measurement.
{"formula": "BiScS2", "space_group": "R-3m", "property": "surface energy and work function", "of": {"face": "(0 0 0 1)", "terminations": ["Bi, with S at 2.78 Å beneath it as cut", "S, with Sc at 1.43 Å beneath it as cut"]}, "method": {"name": "r²SCAN on a slab", "program": "dft", "known_error": "In our r²SCAN tests, work functions were 0.2 eV too low on average and up to 0.7 (37 faces of 16 crystals), and five elements' mean surface energies within 21% of measurement; compounds' are untested."}, "notes": ["The surface stress is rough: in our test on one face of a metal, it went from 0.8 to 1.9 N/m with the mesh and the thickness.", "The cut breaks 8.5 Bi–S (2.78 Å) bonds per nm², for the two new faces together.", "The slab's two sides differ, so its energy and stress are their means, and any pair of numbers is in the order of the terminations.", "The slab is bare and stoichiometric. A learned potential (PET-OMat) chose its cut and starting positions, from which r²SCAN relaxed it, with its middle held. A reconstruction may have been missed, and no other thickness was tried.", "The values leave out spin–orbit coupling."], "values": {"mean_surface_energy_J_per_m2": 0.76, "work_function_eV": [2.98, 7.39], "mean_tensile_surface_stress_averaged_over_directions_N_per_m": 0.4, "outer_atoms_move_out_from_slab_middle_A": [{"Bi": -0.13}, {"S": -0.2}]}, "structure": {"cell": {"a": 3.682, "c": 25.255}, "sites": [["Bi", "3a", 0, 0, 0], ["Sc", "3b", 0, 0, 0.5], ["S", "6c", 0, 0, 0.1101]], "relaxed_in": "r²SCAN", "starting_structure": "a calculated one from the Alexandria database", "slab": {"atoms": 8, "thickness_A": 16.8, "surface_cell": {"a": 3.68, "b": 3.68, "gamma": 120.0}}}, "ground_state": {"method": "r²SCAN", "program": "dft", "energy_above_hull_meV_per_atom": 50, "magnetic_order": "none"}, "run_times": {"this_property": ["The learned potential PET-OMat, first guess at the structure, which DFT may not use (4 atoms): 9 s on 4 vCPUs (AMD EPYC).", "The learned potential PET-OMat, screening and relaxations of candidate slabs, 3 runs (at most 112 atoms): from 40 s (1 face) to 4.2 min (12 faces) on 16 vCPUs (AMD EPYC), summing to 6.5 min.", "r²SCAN relaxation in a fixed cell, 2 runs (cell with vacuum): 23 s (20 atoms, 50 k-points, 5 steps) and 77 s (40 atoms, 25 k-points, 6 steps) on 16 vCPUs (AMD EPYC).", "r²SCAN relaxation in a fixed cell (8 atoms, 100 k-points, cell with vacuum, 4 steps): 17 s on 4 vCPUs (AMD EPYC).", "r²SCAN single point, 3 runs: from 24 s (20 atoms, 105 k-points, cell with vacuum) to 84 s (40 atoms, 56 k-points, cell with vacuum) on 16 vCPUs (AMD EPYC), summing to 2.3 min.", "r²SCAN single point, 3 runs: from 16 s (8 atoms, 225 k-points, cell with vacuum) to 52 s (4 atoms, 2,205 k-points) on 4 vCPUs (AMD EPYC), summing to 94 s.", "Together these used 2.9 vCPU-hours.", "These runs were for 3 cuts of its faces together."]}}